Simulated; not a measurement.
{"formula": "ZnO", "space_group": "P3m1", "property": "Seebeck coefficient against doping and temperature", "of": {"carriers": "holes"}, "method": {"name": "Boltzmann equation at a constant relaxation time, on HSE06's bands with spin–orbit coupling, as our own script fitted them to its levels and r²SCAN's", "program": "The DFT code and BoltzTraP2 26.3.1", "known_error": "In our only tests with gaps over 1 eV in r²SCAN, on three oxides and TiCoSb, whose gaps reach 2.2 eV, it fell short of all 14 measured coefficients, typically by a third. Our checks add no k-points between the lines that a note describes, so a value can occasionally be off by several times what they show, above all where many bands cross near an edge, as in a supercell."}, "notes": ["Each mass is that of one parabolic band with as many holes and the same conductivity or Seebeck coefficient.", "The values without an axis are for grains of all orientations side by side.", "While one sign of carrier conducts, the coefficient depends on how the relaxation time changes with energy, and not on its length. The second set of values has scattering in proportion to the density of states, which in doped crystals missed measurements by more, nearly always falling short, and sometimes had the wrong sign.", "Doping only moves the Fermi level in the static crystal's bands, which is crude at 10²¹ per cm³. Phonon drag and polarons are left out, and whether the crystal can be so doped or so heated isn't calculated.", "The remaining notes are on the crystal's structure and ground state.", "The gap of an oxide of Zn, Cd, In or tetravalent Sn in r²SCAN is often half the real one."], "caution": "Some of these results are doubtful; see the notes after them.", "values": {"net_doping_per_cm3": [1e+18, 1e+19, 1e+20, 1e+21], "seebeck_coefficient_microvolt_per_K": {"300 K": [650, 452, 261, 99], "600 K": [746, 548, 351, 167], "900 K": [801, 602, 405, 215]}, "seebeck_coefficient_with_scattering_by_density_of_states_microvolt_per_K": {"300 K": [572, 376, 197, 69], "600 K": [688, 490, 296, 125], "900 K": [746, 547, 351, 167]}, "seebeck_coefficient_by_axis_microvolt_per_K": {"a": {"300 K": [649, 451, 260, 100], "600 K": [747, 549, 352, 168], "900 K": [802, 604, 406, 216]}, "c": {"300 K": [653, 455, 262, 95], "600 K": [743, 544, 348, 163], "900 K": [796, 598, 400, 210]}}, "conductivity_over_relaxation_time_1e18_per_ohm_m_s": {"300 K": [0.014, 0.14, 1.4, 13], "600 K": [0.013, 0.13, 1.3, 13], "900 K": [0.013, 0.13, 1.3, 13]}, "conductivity_over_relaxation_time_by_axis_1e18_per_ohm_m_s": {"a": {"300 K": [0.016, 0.16, 1.5, 15], "600 K": [0.015, 0.15, 1.5, 15], "900 K": [0.015, 0.15, 1.5, 15]}, "c": {"300 K": [0.01, 0.1, 1.0, 10], "600 K": [0.01, 0.1, 0.99, 9.6], "900 K": [0.0095, 0.095, 0.95, 9.3]}}, "fermi_level_below_the_valence_band_top_eV": {"300 K": [-0.12, -0.06, 0.0, 0.11], "600 K": [-0.31, -0.19, -0.06, 0.09], "900 K": [-0.52, -0.34, -0.16, 0.05]}, "conductivity_mass_in_electron_masses": {"300 K": [2.0, 2.0, 2.1, 2.1], "600 K": [2.1, 2.1, 2.1, 2.2], "900 K": [2.2, 2.2, 2.2, 2.2]}, "seebeck_mass_in_electron_masses": {"300 K": [3.4, 3.4, 3.4, 3.6], "600 K": [3.5, 3.5, 3.5, 3.6], "900 K": [3.6, 3.6, 3.6, 3.6]}, "highest_power_factor_over_relaxation_time_1e10_W_per_m_K2_s": {"300 K": 14, "600 K": 37, "900 K": 59}, "doping_at_that_power_factor_per_cm3": {"300 K": 6e+20, "600 K": 1e+21, "900 K": 1e+21}, "seebeck_coefficient_at_that_power_factor_microvolt_per_K": {"300 K": 132, "600 K": 167, "900 K": 215}, "gap_of_these_bands_eV": 2.44}, "structure": {"cell": {"a": 3.225, "c": 13.102}, "sites": [["Zn", "1a", 0, 0, 0], ["Zn", "1a", 0, 0, 0.3995], ["Zn", "1b", "1/3", "2/3", 0.1998], ["Zn", "1b", "1/3", "2/3", 0.5996], ["Zn", "1c", "2/3", "1/3", 0.7998], ["O", "1a", 0, 0, 0.2491], ["O", "1a", 0, 0, 0.8492], ["O", "1b", "1/3", "2/3", 0.0494], ["O", "1b", "1/3", "2/3", 0.4488], ["O", "1c", "2/3", "1/3", 0.649]], "relaxed_in": "r²SCAN", "starting_structure": "a calculated one from the Open Quantum Materials Database"}, "ground_state": {"method": "r²SCAN", "program": "dft", "energy_above_hull_meV_per_atom": 6, "magnetic_order": "none"}, "notes_on_the_results": {"notes": ["The bands are r²SCAN's, corrected by a fit to HSE06's own levels at 47 k-points. Near the edges the fit misses a point that is left out of it by about 6 meV, on average.", "The bands have a gap of 2.44 eV, against a gap of 1.14 eV in r²SCAN with spin–orbit coupling.", "The sums count the calculated bands' states within 1.2 eV of the band edges, with BoltzTraP2's limit on the Fermi function's argument (fd._FD_XMAX) set to 60. For the second set, our script finds the mean squared velocity at each energy in bins of 0.005 meV, on up to eight randomly shifted k-meshes.", "BoltzTraP2 interpolated the bands from 247 k-points that symmetry leaves distinct, and misses further points near the edges by about 2 meV. The crystal's lattice planes lie up to 13.1 Å apart, so each k-point near a band edge was put on a line of 12 across the zone, at right angles to those planes. As a check, the sums were repeated with lines of half as many, and with a Fourier series that is smoother from one line to the next, each time with other random shifts. That changes the given tables of Seebeck coefficients and conductivities by 4% or less, with a coefficient's size taken as at least 86 μV/K and at most 500.", "The highest power factor is sought among the dopings of 10¹⁷ to 10²¹ per cm³ that give the coefficient the carriers' own sign, and leave the Fermi level within 0.5 eV of the gap. At 600 and 900 K it is still rising at one of those limits.", "The remaining notes are on the crystal's structure and ground state.", "The crystal lies 6 meV per atom above another structure of this formula, a measured one (COD 2300450) in space group P6_3mc."]}, "run_times": {"this_property": ["r²SCAN+SOC single point with band energies, 4 runs (10 atoms, 98 k-points): from 5 s (bands at 19 k-points) to 15 s (bands at 39 k-points) on 16 vCPUs, summing to 39 s.", "r²SCAN+SOC single point with band energies (10 atoms, 98 k-points, bands at 7 k-points): 29 s on 4 vCPUs (Intel Xeon).", "Gaussian-process model of a hybrid's correction to the bands, 3 runs: 1 to 2 s each on 4 vCPUs (AMD EPYC), summing to 4 s.", "HSE06+SOC single point with band energies, 2 runs (10 atoms, 36 k-points, light settings): 62 s (bands at 22 k-points) and 2.7 min (bands at 18 k-points) on 16 vCPUs.", "r²SCAN+SOC single point with band energies (10 atoms, 98 k-points, bands at 150 k-points): 52 s on 16 vCPUs (Intel Xeon).", "BoltzTraP2, band interpolation and Boltzmann transport, 3 runs (10 atoms, 28 bands): from 66 s (247 irreducible k-points) to 89 s (166 irreducible k-points) on 4 vCPUs (Intel Xeon), summing to 4.0 min.", "Together these used 1.7 vCPU-hours."]}}